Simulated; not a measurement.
{"formula": "Ca5Ga6O14", "space_group": "Cmc2_1", "property": "relaxed structure and formation energy", "method": {"name": "r²SCAN", "program": "dft", "known_error": "On oxides and halides in our tests, it missed measured formation enthalpies by 0.07 eV per atom and volumes by 1% on average. Its competing phases and elements may have used any of our builds. Put on one zero, their energies agreed within 0.13 meV per atom in nine of ten, but about one magnetic run in fifty ended in another state."}, "notes": ["A learned potential took the relaxation's first steps, and DFT finished it. No distortion of lower symmetry was looked for, except any that an order of spins or orbitals brings, so the crystal may be unstable against one.", "The hull is built from a list of measured and predicted phases of these elements, in the same method. Most of those were relaxed by a learned potential and then loosely by DFT, which in a few left the potential's cell as it was.", "A label such as Ca1 counts that element's sites, in the structure's order.", "The formation energy is relative to fcc Ca, α-Ga and O₂ molecules.", "Our list of phases has no other structure of this formula, so none was compared.", "The gap in r²SCAN is typically 20 to 30% too narrow, by our tests."], "structure": {"cell": {"a": 11.49, "b": 11.269, "c": 10.473}, "sites": [["Ca", "4a", 0, 0.0268, 0], ["Ca", "8b", 0.1427, 0.316, 0.0452], ["Ca", "8b", 0.1586, 0.3999, 0.4974], ["Ga", "4a", 0, 0.1997, 0.3049], ["Ga", "4a", 0, 0.4997, 0.2799], ["Ga", "8b", 0.1437, 0.1453, 0.7371], ["Ga", "8b", 0.244, 0.097, 0.2687], ["O", "4a", 0, 0.1129, 0.6723], ["O", "4a", 0, 0.2005, 0.1314], ["O", "4a", 0, 0.3534, 0.3672], ["O", "4a", 0, 0.4884, 0.1082], ["O", "8b", 0.1253, 0.1245, 0.3794], ["O", "8b", 0.1263, 0.4342, 0.8665], ["O", "8b", 0.1608, 0.1494, 0.9096], ["O", "8b", 0.2138, 0.2781, 0.6626], ["O", "8b", 0.2346, 0.028, 0.654]], "relaxed_in": "r²SCAN", "before_relaxation": {"source": "a calculated one from the Materials Project", "space_group": "Cmc2_1", "cell": {"a": 11.63, "b": 11.405, "c": 10.597}, "sites": [["Ca", "4a", 0, 0.027, 0], ["Ca", "8b", 0.143, 0.315, 0.0454], ["Ca", "8b", 0.1585, 0.4003, 0.4978], ["Ga", "4a", 0, 0.2001, 0.3037], ["Ga", "4a", 0, 0.4996, 0.2806], ["Ga", "8b", 0.1433, 0.1455, 0.7378], ["Ga", "8b", 0.2443, 0.0965, 0.2689], ["O", "4a", 0, 0.1126, 0.672], ["O", "4a", 0, 0.2019, 0.1303], ["O", "4a", 0, 0.3532, 0.3689], ["O", "4a", 0, 0.489, 0.1093], ["O", "8b", 0.1247, 0.1239, 0.3782], ["O", "8b", 0.1264, 0.4343, 0.868], ["O", "8b", 0.1607, 0.1493, 0.9103], ["O", "8b", 0.2133, 0.2784, 0.6622], ["O", "8b", 0.2348, 0.0286, 0.6543]]}}, "values": {"formation_energy_eV_per_atom": -2.594, "energy_above_hull_meV_per_atom": 2, "cohesive_energy_eV_per_atom": 5.28, "band_gap_eV": 3.83, "gap_is_direct": true, "least_direct_gap_eV": 3.83, "density_g_per_cm3": 4.13, "volume_Å3_per_atom": 13.56, "magnetic_order": "none", "dimensions_of_bonding": 3, "is_polar": true, "nearest_neighbours_Å": {"Ga–O": 1.8, "Ca–O": 2.28}, "neighbours": {"Ca1": "8 O (6 at 2.39 to 2.56 and 2 at 3.20 Å) [1 more O at 3.57 Å]", "Ca2 and Ca3": "6 O at 2.28 to 2.63 Å [more O from 3.25 Å]", "Ga1, Ga2, Ga3 and Ga4": "4 O at 1.80 to 1.90 Å [GaO₄, with angles of 97 to 121°]", "O1 and O5": "2 Ga at 1.82 to 1.84 Å (113 to 130° apart) and 1 Ca at 2.39 to 2.56 Å", "O2 and O7": "1 Ga at 1.82 Å and 3 Ca at 2.28 to 2.49 Å", "O3, O6 and O8": "2 Ga at 1.84 to 1.88 Å (116 to 130° apart) and 2 Ca at 2.30 to 2.35 Å", "O4": "1 Ga at 1.80 Å and 4 Ca (2 at 2.50 and 2 at 2.63 Å)", "O9": "2 Ga at 1.85 and 1.90 Å (105° apart) and 3 Ca (1 at 2.51, 1 at 2.53 and 1 at 3.20 Å)"}, "shortest_distances_of_other_pairs_Å": {"Ga–Ga": 2.98, "Ca–Ga": 3.05, "Ca–Ca": 3.25}, "lowest_mixture_of_other_formulas": [{"formula": "Ca3Ga4O9", "space_group": "Cmm2", "share_of_atoms": 0.96, "formation_energy_eV_per_atom": -2.57, "structure_is_from": "the Materials Project"}, {"formula": "CaO", "space_group": "Fm-3m", "share_of_atoms": 0.04, "formation_energy_eV_per_atom": -3.219, "structure_is_from": "the Materials Project"}], "energy_above_that_mixture_meV_per_atom": 2}, "notes_on_the_results": {"notes": ["Through its 8 O, Ca1 shares edges with 4 Ca and 3 Ga, and corners with 2 Ca and 7 Ga. Through its 6 O, Ca2 shares a face with 1 Ca, edges with 3 Ca and 1 Ga, and corners with 2 Ca (Ca–O–Ca 112 to 135°) and 7 Ga. Through its 6 O, Ca3 shares a face with 1 Ca, edges with 3 Ca and 2 Ga, and corners with 1 Ca (Ca–O–Ca 135°) and 6 Ga. Through its 4 O, each Ga shares edges with 1 to 2 Ca, and corners with 5 to 6 Ca and 3 to 4 Ga (Ga–O–Ga 105 to 130°).", "The relaxed crystal is itself among the listed phases, one from the Materials Project, and the Materials Project or the COD lists a sample in its space group.", "No moments survive from a start with parallel spins.", "The band gap is direct, at Γ."]}, "run_times": {"relaxation_and_ground_state": ["The learned potential PET-MAD, first guess at the structure, which DFT may not use (50 atoms): 25 s on 4 vCPUs (Intel Xeon).", "r²SCAN single point, 2 runs (50 atoms): 27 s (16 k-points, spin-polarised) and 36 s (72 k-points) on 16 vCPUs (AMD EPYC).", "r²SCAN relaxation (50 atoms, 16 k-points, 4 steps): 19 s on 16 vCPUs (AMD EPYC).", "r²SCAN single point with band energies, 2 runs (50 atoms, 16 k-points): 24 s (bands at 10 k-points) and 50 s (bands at 34 k-points) on 16 vCPUs (AMD EPYC).", "Together these used 43 vCPU-minutes."]}}